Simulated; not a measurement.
{"formula": "Mg2ZrNbN4", "space_group": "P2/m", "property": "plasma frequency and Fermi velocity", "method": {"name": "r²SCAN", "program": "The DFT code and BoltzTraP2 26.3.1", "known_error": "In our tests on 28 metals, its plasma frequencies missed the measured ones by 13% in the median and were mostly too high, most of all in the magnets Fe and FeSn, at 1.7 and 2.6 times the measured."}, "notes": ["BoltzTraP2 interpolated the bands from 666 irreducible k-points. The sums over the Fermi surface are at 300 K, without spin–orbit coupling. The plasma frequency is Drude's, unscreened. All electrons are taken to have one mean free path λ, which isn't calculated. Correlations that make electrons heavier are left out."], "structure": {"cell": {"a": 5.44, "b": 3.128, "c": 5.437, "beta": 109.28}, "sites": [["Mg", "1a", 0, 0, 0], ["Mg", "1e", 0.5, 0.5, 0], ["Zr", "1f", 0, 0.5, 0.5], ["Nb", "1g", 0.5, 0, 0.5], ["N", "2m", 0.2554, 0, 0.7411], ["N", "2n", 0.2572, 0.5, 0.2577]], "relaxed_in": "r²SCAN", "starting_structure": "a calculated one from the Alexandria database"}, "values": {"plasma_frequency_eV": 3.99, "rms_fermi_velocity_1e5_m_per_s": 5.48, "resistivity_times_mean_free_path_1e-16_ohm_m2": 17.4, "lowest_plasma_frequency_eV": 2.96, "highest_plasma_frequency_eV": 4.8, "resistivity_times_mean_free_path_along_best_axis_1e-16_ohm_m2": 12.2, "resistivity_times_mean_free_path_along_worst_axis_1e-16_ohm_m2": 29.6}, "ground_state": {"method": "r²SCAN", "program": "dft", "energy_above_hull_meV_per_atom": 69, "magnetic_order": "none"}, "notes_on_the_results": {"notes": ["The plasma frequency is 4.80 eV along b, 4.00 at 2° from a and 2.96 at 2° from the normal to the ab plane, with a root mean square of 3.99. On their own k-mesh, these sums have 0.22 states per eV and atom at the Fermi level.", "The resistivity times λ is 12.2 × 10⁻¹⁶ Ω m² along b, 17.6 along a and 29.6 normal to the ab plane, with a harmonic mean of 17.4."]}, "run_times": {"this_property": ["r²SCAN single point with band energies, 3 runs (8 atoms, 490 k-points): from 6 s (bands at 241 k-points) to 11 s (bands at 666 k-points) on 16 vCPUs, summing to 25 s.", "BoltzTraP2, band interpolation and Boltzmann transport, 2 runs (8 atoms, 2 bands): 3 s (241 irreducible k-points) and 5 s (666 irreducible k-points) on 4 vCPUs (AMD EPYC).", "Together these used 7.2 vCPU-minutes."]}}